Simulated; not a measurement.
{"subject": "Ge with Sn on 0.781% of the Ge sites (3.4×10²⁰ cm⁻³)", "series": ["Dopants on 0.781% of the Ge sites of Ge (3.4×10²⁰ cm⁻³)", "Sn in Ge"], "host": {"name": "Ge", "space_group": "Fd-3m", "conventional_vectors_ang": {"a": [5.676, 0.0, 0.0], "b": [0.0, 5.676, 0.0], "c": [0.0, 0.0, 5.676]}, "about": "Its lattice was relaxed beforehand in our DFT code, with r²SCAN. Its conduction edge is taken at L, whose valleys hold nearly all of its electrons, though at this lattice most of these methods put the valley at Γ a little lower.", "conduction_edge_at": "L", "valence_edge_at": "Γ"}, "cell": {"about": "One neutral dopant in a periodic cell with the undoped lattice, so the dopants form an ordered array, all of them substitutional, with no pairs, clusters or compensating defects. It doesn't show whether so much can be dissolved, or how much of it would be active in a real sample. In particular, one neutral dopant can't form a negative DX centre by taking another's electron.", "formula": "Ge127Sn", "nearest_dopants_apart_ang": 16.1, "vectors_ang": [[0.0, 11.353, 11.353], [11.353, 0.0, 11.353], [11.353, 11.353, 0.0]]}, "structure": {"method": "r²SCAN in VASP 6.6.1 (our patched build), on a k-mesh of 3×3×3, through Γ, with our own optimiser. PBEsol first relaxed 6 starts with no symmetry in a cell of 64 atoms: the dopant on its site, with its neighbours moved out or in, with a bond broken in either of two ways, and shaken. r²SCAN then relaxed the lowest few there, each with the symmetry that it nearly had, and the best once more with no symmetry and a bond stretched. The lowest, and up to three others that might be lower at this concentration, were then relaxed in this cell. A form with less symmetry is taken only if it's lower by about 0.03 eV. In r²SCAN, a dopant whose valence differs from the replaced atom's began with a moment, and unless one is given lost it, or was lower without it. A hybrid's own relaxation, which wasn't run, might trap a carrier that this leaves free.", "site": "Ge site, beside 4 Ge", "point_group": "-43m", "keeps_the_site's_symmetry": true, "dopant's_move_ang": 0.0, "bonds_ang": ["Ge 2.583", "Ge 2.583", "Ge 2.583", "Ge 2.583"], "the_replaced_atom's_bonds_ang": ["Ge 2.458", "Ge 2.458", "Ge 2.458", "Ge 2.458"], "atoms_near_the_dopant_ang": ["Sn 0.000 0.000 0.000", "Ge -1.491 1.491 1.491", "Ge 1.491 1.491 -1.491", "Ge 1.491 -1.491 1.491", "Ge -1.491 -1.491 -1.491", "Ge 2.859 2.859 -0.002", "Ge -2.860 -2.860 -0.002", "Ge 2.859 -0.002 2.859", "Ge 0.002 -2.860 2.859", "Ge -2.860 -0.002 -2.860", "Ge 0.002 2.859 -2.860", "Ge -0.002 2.859 2.859", "Ge -2.860 0.002 2.860", "Ge -2.860 2.859 0.002", "Ge -0.002 -2.860 -2.860", "Ge 2.860 0.002 -2.860", "Ge 2.860 -2.860 0.002"]}, "lattice_strain": {"method": "r²SCAN in VASP 6.6.1 (our patched build): the doped cell's stress, less the undoped cell's and corrected for the plane waves' cutoff and the forces left on its atoms, over the host's stiffness. This is the strain that would free the cell, to first order, averaged over the dopant's orientations. It includes the free carriers' own effect. The bands below are at the undoped lattice, and the gap's further change is the undoped host's under this strain, in r²SCAN.", "known_error": "Against measured lattices, for 17 dopants in Si, Ge, diamond, GaAs, GaSb and two oxides, the median error in the strain over the dopants' density was 0.25 Å³, or 9%, with every sign right, which passed our check. In those oxides, Nb's in SrTiO₃ was 1% too large, and Sn's in In₂O₃ 37% too small. It has no layered host.", "mean_linear_strain_percent": 0.126, "linear_strain_over_the_dopants'_density_ang3": 3.68, "gap's_further_change_eV": -0.013}, "bands": {"method": "Each method is a self-consistent run in VASP 6.6.1 (our patched build) on the structure above, with a Gaussian smearing of 0.08 eV and no spin–orbit coupling. Our own script unfolds its orbitals by projecting them on the host's Bloch states. A doped cell's band edge is where most of the weight of the host's edge state has gone, so the dopant's own states may lie in the gap beyond it. Where the dopant splits degenerate states, an edge or valley is the mean of those that fold onto one k-point of the cell. Changes are from the same cell with no dopant, and an edge's own shift is against the mean potential at the cores of the host's atoms beyond the dopant's neighbours. A share on an atom is that of the weight within all the atoms' spheres. Carriers count as free where over half of their orbital (or 35%, if that gives a whole number of them) lies on the host's few states nearest the edge, or nearly all on its nearest dozen, and the edge itself holds some. Two filled orbitals that share one such state evenly count as one. The plane waves reach 330 eV, with the PAW files Ge_GW and Sn_d. The array folds host states near the conduction edge onto each other, and the dopant's self-consistent potential mixes them. The scattering potential is the root-mean-square matrix element between those that first become nearly level, about 0.02 eV from the edge and 0.96 Å⁻¹ apart, times the cell's volume. Where a second band is nearly level at the same wavevector, the mean includes the element with it too, which may be zero by symmetry. In the Born approximation the rate of scattering between them goes as its square. It isn't a mobility, and says nothing of scattering between other states. It's left out where the dopant mixes them strongly with further levels.", "known_error": "It missed our check on the differences between one host's dopants. In our tests on F in ZnO and Al in Si, a cutoff of 620 eV with finer grids moved the meta-GGAs' change of gap, Fermi level and mass by at most 1%. For Al in 54 atoms of Si, a finer k-mesh moved HSE06's by 3%, 1% and under 1%. The array's shape matters. For 147 dopants in two shapes of cell, scaled to one concentration, r²SCAN's change of gap differed by a median of 0.012 eV (28% of it), and for one in ten by over 0.04 eV, or more than its own size.", "HSE06, a screened hybrid": {"k_mesh": "2×2×2, through Γ", "spin": "It was run without spin.", "outcome": "It gives no free carriers.", "undoped_gap_eV": 0.736, "gap_change_eV": -0.002, "conduction_edge": {"shift_eV": 0.008, "weight_kept_percent": 99, "on_the_dopant_percent": 0.5, "split_between": [{"shift_eV": -0.001, "weight_percent": 75}, {"shift_eV": 0.056, "weight_percent": 20}]}, "valence_edge": {"shift_eV": 0.01, "weight_kept_percent": 99, "on_the_dopant_percent": 1.3}, "gap_between_the_cell's_filled_and_empty_bands_at_the_k_points_run_eV": 0.683, "next_valleys": [{"band": "conduction", "at": "Γ", "from_the_edge_when_undoped_eV": -0.041, "change_eV": 0.007}, {"band": "conduction", "at": "0.81 of the way from Γ to X", "from_the_edge_when_undoped_eV": 0.322, "change_eV": -0.008}], "conduction_band_at_the_level_that_one_electron_for_each_dopant_would_reach": {"slope_over_the_undoped_band's": 1.0, "at_each_pair_of_k_points": [1.0, 1.0], "with_only_the_seven_nearest_put_down_to_the_array": 1.0, "with_the_array's_own_slowing": 0.99, "weight_kept_percent": 99, "on_the_dopant_percent": 0.4, "on_the_replaced_atom_when_undoped_percent": 0.8}, "scattering_potential_for_electrons_eV_ang3": 54.0, "notes": ["The cell's own gap is narrower than that between these edges, since other states lie between them.", "In this method the undoped conduction band has another state 0.03 eV further into the gap than the edge that is followed, and so a narrower gap than is given."]}, "r²SCAN, a meta-GGA": {"k_mesh": "5×5×5, through Γ", "spin": "It was run without spin.", "outcome": "It gives no free carriers.", "undoped_gap_eV": 0.448, "gap_change_eV": -0.003, "conduction_edge": {"shift_eV": 0.008, "weight_kept_percent": 99, "on_the_dopant_percent": 0.5, "split_between": [{"shift_eV": -0.001, "weight_percent": 75}, {"shift_eV": 0.051, "weight_percent": 21}]}, "valence_edge": {"shift_eV": 0.011, "weight_kept_percent": 99, "on_the_dopant_percent": 1.3}, "gap_between_the_cell's_filled_and_empty_bands_at_the_k_points_run_eV": 0.377, "next_valleys": [{"band": "conduction", "at": "Γ", "from_the_edge_when_undoped_eV": -0.062, "change_eV": 0.007}, {"band": "conduction", "at": "0.81 of the way from Γ to X", "from_the_edge_when_undoped_eV": 0.346, "change_eV": -0.007}], "conduction_band_at_the_level_that_one_electron_for_each_dopant_would_reach": {"slope_over_the_undoped_band's": 1.0, "at_each_pair_of_k_points": [1.0, 1.0], "with_only_the_seven_nearest_put_down_to_the_array": 1.0, "with_the_array's_own_slowing": 0.99, "weight_kept_percent": 99, "on_the_dopant_percent": 0.4, "on_the_replaced_atom_when_undoped_percent": 0.8}, "scattering_potential_for_electrons_eV_ang3": 52.0, "notes": ["The cell's own gap is narrower than that between these edges, since other states lie between them.", "In this method the undoped conduction band has another state 0.06 eV further into the gap than the edge that is followed, and so a narrower gap than is given."]}, "TASK, a meta-GGA made for band gaps": {"k_mesh": "5×5×5, through Γ", "spin": "It was run without spin.", "outcome": "It gives no free carriers.", "undoped_gap_eV": 0.785, "gap_change_eV": -0.005, "conduction_edge": {"shift_eV": 0.007, "weight_kept_percent": 99, "on_the_dopant_percent": 0.5, "split_between": [{"shift_eV": -0.002, "weight_percent": 75}, {"shift_eV": 0.048, "weight_percent": 22}]}, "valence_edge": {"shift_eV": 0.012, "weight_kept_percent": 99, "on_the_dopant_percent": 1.3}, "gap_between_the_cell's_filled_and_empty_bands_at_the_k_points_run_eV": 0.699, "next_valleys": [{"band": "conduction", "at": "Γ", "from_the_edge_when_undoped_eV": -0.077, "change_eV": 0.007}, {"band": "conduction", "at": "0.81 of the way from Γ to X", "from_the_edge_when_undoped_eV": 0.439, "change_eV": -0.008}], "conduction_band_at_the_level_that_one_electron_for_each_dopant_would_reach": {"slope_over_the_undoped_band's": 1.0, "at_each_pair_of_k_points": [1.0, 1.0], "with_only_the_seven_nearest_put_down_to_the_array": 1.0, "with_the_array's_own_slowing": 0.99, "weight_kept_percent": 99, "on_the_dopant_percent": 0.3, "on_the_replaced_atom_when_undoped_percent": 0.8}, "scattering_potential_for_electrons_eV_ang3": 53.0, "notes": ["The cell's own gap is narrower than that between these edges, since other states lie between them.", "In this method the undoped conduction band has another state 0.08 eV further into the gap than the edge that is followed, and so a narrower gap than is given."]}, "LAK, a meta-GGA made for gaps and bonding": {"k_mesh": "5×5×5, through Γ", "spin": "It was run without spin.", "outcome": "It gives no free carriers.", "undoped_gap_eV": 0.754, "gap_change_eV": -0.004, "conduction_edge": {"shift_eV": 0.008, "weight_kept_percent": 99, "on_the_dopant_percent": 0.3, "split_between": [{"shift_eV": -0.001, "weight_percent": 89}, {"shift_eV": 0.076, "weight_percent": 10}]}, "valence_edge": {"shift_eV": 0.012, "weight_kept_percent": 99, "on_the_dopant_percent": 1.4}, "gap_between_the_cell's_filled_and_empty_bands_at_the_k_points_run_eV": 0.74, "next_valleys": [{"band": "conduction", "at": "Γ", "from_the_edge_when_undoped_eV": 0.032, "change_eV": 0.005}, {"band": "conduction", "at": "0.81 of the way from Γ to X", "from_the_edge_when_undoped_eV": 0.3, "change_eV": -0.007}], "conduction_band_at_the_level_that_one_electron_for_each_dopant_would_reach": {"slope_over_the_undoped_band's": 1.0, "at_each_pair_of_k_points": [1.0, 1.0], "with_only_the_seven_nearest_put_down_to_the_array": 1.0, "with_the_array's_own_slowing": 0.99, "weight_kept_percent": 99, "on_the_dopant_percent": 0.4, "on_the_replaced_atom_when_undoped_percent": 0.8}, "scattering_potential_for_electrons_eV_ang3": 51.0}, "agreement": "The methods agree on the number of free carriers. At the undoped lattice the gap changes by no more than 0.01 eV in HSE06, r²SCAN, TASK and LAK."}, "run_times": ["PBEsol relaxation of a doped cell in VASP, 6 runs (64 atoms): 230 to 342 s each on 8 vCPUs (AMD EPYC).", "r²SCAN relaxation of a doped cell in VASP (64 atoms): 286 s on 16 vCPUs (AMD EPYC).", "r²SCAN relaxation of a doped cell in VASP, 2 runs (64 to 128 atoms): 527 to 762 s each on 32 vCPUs (AMD EPYC).", "r²SCAN stress of the doped cell in VASP (128 atoms): 1,624 s on 32 vCPUs (AMD EPYC).", "r²SCAN stress of the undoped cell in VASP (128 atoms): 1,614 s on 32 vCPUs (Intel Xeon).", "r²SCAN bands of the doped cell in VASP (128 atoms): 1,862 s on 32 vCPUs (AMD EPYC).", "r²SCAN bands of the undoped cell in VASP (128 atoms): 1,692 s on 32 vCPUs (AMD EPYC).", "TASK bands of the doped cell in VASP (128 atoms): 1,152 s on 32 vCPUs (AMD EPYC).", "TASK bands of the undoped cell in VASP (128 atoms): 1,490 s on 32 vCPUs (AMD EPYC).", "LAK bands of the doped cell in VASP (128 atoms): 1,059 s on 32 vCPUs (Intel Xeon).", "LAK bands of the undoped cell in VASP (128 atoms): 1,293 s on 32 vCPUs (AMD EPYC).", "HSE06 bands of the doped cell in VASP (128 atoms): 10,849 s on 32 vCPUs (AMD EPYC).", "HSE06 bands of the undoped cell in VASP (128 atoms): 10,877 s on 32 vCPUs (AMD EPYC)."]}